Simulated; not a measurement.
{"formula": "CsPb2NpO6", "space_group": "R3", "property": "relaxed structure and formation energy", "method": {"name": "r²SCAN", "program": "dft", "known_error": "On compounds of Pa to Cm in our tests, with or without rVV10, it missed over 50 measured formation enthalpies by 0.07 to 0.08 eV per atom and 147 volumes by 2.2% on average."}, "notes": ["A learned potential took the relaxation's first steps, and DFT finished it. No distortion of lower symmetry was looked for, except any that an order of spins or orbitals brings, so the crystal may be unstable against one.", "The values with spin–orbit coupling rest on a further run, with no atom moved. All the others leave it out. With Pa to Cm we haven't tested the coupling's effect on the formation energy against measurement, and it can differ much between functionals and between programs.", "The hull is built from a list of measured and predicted phases of these elements, in the same method. Most of those were relaxed by a learned potential and then loosely by DFT, which in a few left the potential's cell as it was.", "In our tests the cohesive energies of Th to Cm missed by up to 1 eV per atom.", "Without spin–orbit coupling, which lowers free atoms of Tl, Pb, Bi and Po, the cohesive energy is too high.", "A label such as Pb1 counts that element's sites, in the structure's order.", "The formation energy is relative to bcc Cs, fcc Pb, α-Np and O₂ molecules.", "Our list of phases has no other structure of this formula, so none was compared.", "Neptunium has no stable isotope, so this crystal is radioactive.", "Its two gaps alone don't show whether spin–orbit coupling has inverted the bands.", "Where empty 5f levels set the gap, that in r²SCAN can be far narrower than a hybrid functional's, and we haven't tested it against measurement.", "With spin–orbit coupling a gap in r²SCAN is usually too narrow, unless the bands are inverted, so it needn't be nearer the real one than the gap without."], "values": {"formation_energy_eV_per_atom": -1.987, "energy_above_hull_meV_per_atom": 119, "cohesive_energy_eV_per_atom": 4.76, "band_gap_eV": 0.92, "gap_is_direct": false, "least_direct_gap_eV": 0.93, "density_g_per_cm3": 7.18, "volume_Å3_per_atom": 20.35, "magnetic_order": "none", "formation_energy_with_spin_orbit_eV_per_atom": -1.97, "band_gap_with_spin_orbit_eV": 0.64, "least_direct_gap_with_spin_orbit_eV": 0.68, "dimensions_of_bonding": 3, "is_polar": true, "nearest_neighbours_Å": {"Np–O": 2.02, "Pb–O": 2.26, "Cs–O": 2.99}, "neighbours": {"Cs": "9 O (3 at 2.99, 3 at 3.41 and 3 at 3.67 Å) [3 more O at 4.13 Å]", "Pb1": "6 O (3 at 2.31 and 3 at 2.90 Å) [PbO₃ trigonal pyramid]", "Pb2": "3 O at 2.26 Å [PbO₃ trigonal pyramid]", "Np": "6 O (3 at 2.02 and 3 at 2.03 Å) [NpO₆ octahedron, angles 86 to 94°]", "O1": "1 Np at 2.03 Å, 2 Pb at 2.26 and 2.90 Å and 1 Cs at 3.67 Å", "O2": "1 Np at 2.02 Å, 1 Pb at 2.31 Å and 2 Cs at 2.99 and 3.41 Å"}, "shortest_distances_of_other_pairs_Å": {"Pb–Np": 3.55}, "lowest_mixture_of_other_formulas": [{"formula": "Pb3O4", "space_group": "P4_2/mbc", "share_of_atoms": 0.35, "formation_energy_eV_per_atom": -1.166, "structure_is_from": "the Materials Project"}, {"formula": "Cs2NpO4", "space_group": "I4/mmm", "share_of_atoms": 0.35, "formation_energy_eV_per_atom": -2.701, "structure_is_from": "the Materials Project"}, {"formula": "PbNpO4", "space_group": "Pbcm", "share_of_atoms": 0.3, "formation_energy_eV_per_atom": -2.509, "structure_is_by_analogy": true}], "energy_above_that_mixture_meV_per_atom": 119}, "structure": {"cell": {"a": 6.145, "c": 18.671}, "sites": [["Cs", "3a", 0, 0, 0], ["Pb", "3a", 0, 0, 0.2183], ["Pb", "3a", 0, 0, 0.7674], ["Np", "3a", 0, 0, 0.5575], ["O", "9b", 0.0195, 0.4533, 0.1658], ["O", "9b", 0.1443, 0.7848, 0.2864]], "relaxed_in": "r²SCAN", "before_relaxation": {"source": "a calculated one from the Alexandria database", "space_group": "R3", "cell": {"a": 6.243, "c": 18.439}, "sites": [["Cs", "3a", 0, 0, 0], ["Pb", "3a", 0, 0, 0.2127], ["Pb", "3a", 0, 0, 0.7578], ["Np", "3a", 0, 0, 0.5449], ["O", "9b", 0.0307, 0.4231, 0.1514], ["O", "9b", 0.1244, 0.7516, 0.2764]]}}, "notes_on_the_results": {"notes": ["Through its 6 O, Pb1 shares edges with 3 Np, and corners with 3 Pb (Pb–O–Pb 107°). Through its 3 O, Pb2 shares corners with 3 Pb (Pb–O–Pb 107°) and 3 Np. Through its 6 O, Np shares edges with 3 Pb, and corners with 3 Pb. That count leaves out Cs.", "The strongest bonds, judged by their lengths, form a three-dimensional network only if contacts that aren't among the listed neighbours are counted too, of which the shortest is Cs–Pb at 4.02 Å.", "No moments survive from a start with parallel spins.", "The band gap is indirect, from a point near k = (0, 0.36, 0.38) to the zone-boundary point k = (0, 0.5, 1). At their nearest, the two edges' k-points lie 0.27 Å⁻¹ apart. The least direct gap lies at a point near k = (0.4, −0.37, 0.49). Here k is in the reciprocal axes of the conventional cell."]}, "run_times": {"relaxation_and_ground_state": ["The learned potential PET-OMat, first guess at the structure, which DFT may not use (10 atoms): 12 s on 4 vCPUs (AMD EPYC).", "r²SCAN single point, 3 runs (10 atoms): from 17 s (4×4×4 k-mesh) to 48 s (4×4×4 k-mesh, spin-polarised) on 4 vCPUs (Intel Xeon), summing to 97 s.", "r²SCAN single point (10 atoms, 4×4×4 k-mesh, spin-polarised): 47 s on 16 vCPUs (Intel Xeon).", "r²SCAN relaxation (10 atoms, 100 k-points, 9 steps): 52 s on 16 vCPUs (Intel Xeon).", "r²SCAN single point with band energies (10 atoms, 100 k-points, bands at 113 k-points): 19 s on 16 vCPUs (Intel Xeon).", "r²SCAN single point with band energies, 2 runs (10 atoms, 100 k-points): 32 s (bands at 30 k-points) and 33 s (bands at 25 k-points) on 4 vCPUs (Intel Xeon).", "r²SCAN+SOC single point with band energies, 2 runs (10 atoms, 4×4×4 k-mesh): 30 s (bands at 11 k-points) and 3.1 min (with a search for the band edges over many further k-points) on 16 vCPUs (Intel Xeon).", "Together these used 1.7 vCPU-hours."]}}